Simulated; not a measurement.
{"formula": "CaBiRhO6", "space_group": "P-31c", "property": "magnetocrystalline anisotropy and orbital moments", "method": {"name": "r²SCAN with spin–orbit coupling, by second variation with a local stand-in for r²SCAN's exchange–correlation kernel in the spins' response", "program": "dft", "known_error": "On 20 ferromagnetic metals in our tests, given their measured structures and orders, it had the measured easy direction for 15 and the anisotropy constant within a factor of two for 10, but another order can reverse its sign."}, "notes": ["These values belong to the calculated collinear order, which may well not be the real one, and another order would have others.", "The finest k-mesh has 1,568 points, with 139 empty bands and a smearing of 0.1 eV.", "The remaining notes are on the crystal's structure and ground state.", "Without a U, r²SCAN can turn an insulating oxide or halide with moments into a metal.", "The magnetic orders were compared without spin–orbit coupling, which is strong on Rh, and can change which is lowest.", "r²SCAN can give a metal moments that are too large, or that the real one lacks, and can choose the wrong order."], "caution": "The crystal's structure or ground state is in some doubt; see the notes after the results.", "values": {"anisotropy_constant_MJ_per_m3": null}, "structure": {"cell": {"a": 5.371, "c": 9.822}, "sites": [["Ca", "2b", 0, 0, 0], ["Bi", "2c", "1/3", "2/3", 0.25], ["Rh", "2d", "2/3", "1/3", 0.25], ["O", "12i", 0.0262, 0.3743, 0.6391]], "relaxed_in": "r²SCAN", "starting_structure": "a calculated one from the Alexandria database"}, "ground_state": {"method": "r²SCAN", "program": "dft", "energy_above_hull_meV_per_atom": 73, "magnetic_order": "antiferromagnetic", "kind_of_order_is_decided_in_this_method": false}, "notes_on_the_results": {"notes": ["None of the figures below is given as a value, since it is an oxide or a halide that comes out as a metal, which is often false and then spoils the anisotropy.", "Spin–orbit coupling is added to the collinear state by second variation. In r²SCAN the spin moments within atomic spheres are Rh ±0.87, O ±0.13 μB.", "The spins come out lying in the plane at right angles to c. Along c they cost 0.90 meV per magnetic atom more, so K = −1.18 MJ/m³, to within about 0.09 from the k-points and their smearing.", "Orbital moments within atomic spheres, in second variation, with the spins along c and then along [1 −1 0], and positive where parallel to the atom's spin: Rh 0.044 and 0.065; O 0.002 and 0.004 μB.", "In the calculated order, spins are parallel out to 5.37 Å, and opposed in all of the Rh–Rh pairs at 5.81 Å and in all at 7.91 Å. The real crystal's pattern can be another.", "The remaining notes are on the crystal's structure and ground state.", "The magnetic order is undecided, since the lowest states are too close to rank with confidence.", "The Rh ions lie on a symmetry axis and, by a rough count from the net moment, may have their d level partly filled. Uniform strains that split it led to no clearly lower state, but no run started from a Jahn–Teller distortion that alternates from ion to ion. So r²SCAN could have missed a gap that needs such a distortion, or an order of the orbitals or charges."]}, "run_times": {"this_property": ["r²SCAN single point with force-theorem magnetic anisotropy, 2 runs (18 atoms, 196 k-points, spin-polarised): 74 s and 4.2 min (1,568-point k-mesh for the non-self-consistent bands) on 16 vCPUs (AMD EPYC).", "pymatgen, Ewald sums of magnetic dipoles: 1 s on 4 vCPUs (AMD EPYC).", "Together these used 86 vCPU-minutes."]}}